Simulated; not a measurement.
{"material": "amorphous SiO₂/largely crystalline HfO₂ with an oxide layer of 75% Ac and 25% Gd", "family": "dipole layers between amorphous silica and largely crystalline hafnia", "design": {"dopant": "Gd", "codopant": "Ac", "share": 75}, "added_cations_1e14_per_cm2": {"Ac": 5.44, "Gd": 1.81}, "method": "Learned potentials made this structure. NEP89 quenched the two films, and PET-MAD relaxed them, and then, with every mass set to 25 u, melted the middle of the stack at 5000 K, held it at 3200 K for 4.5 ps, cooled it to 1400 K in 9 ps and then to 100 K, and relaxed it. r²SCAN in VASP at 420 eV (PAW, Γ point, dipole correction) then relaxed it for up to 12 steps, towards 0.12 eV/Å. Atoms tagged 0 stayed where the potentials put them, and those tagged 2 moved as one body. A threshold shift is the vacuum step of a blank, which is the same stack with a layer of HfO₂, less this stack's. The learned potential is poor for open 4f shells, so it melted Y in place of Gd, and only the DFT relaxation tells the two apart. There Gd is trivalent, with its 4f electrons held in the core, so their levels are left out of the gap. Our DFT code has no PAW file of Eu, Gd or Yb with 4f in the core, so VASP calculated these cells. The undoped ones are our DFT code's.", "check_against_measurements": "This method missed its check: for six elements, differences between mean shifts were 0.32 V off, where 0.25 was allowed and predicting no change gives 0.44. That supports a large change's direction, and not its size. The other quantities are unchecked. No measured shift was compared for Ac. Measured with Gd alone, in other stacks: about −0.35 V from a cap of unknown dose, though +0.11 V without the gate's silicon overlayer (Caraveo-Frescas et al., Applied Physics Letters, 2012).", "limits": "There is no silicon channel, gate metal or fixed charge, and the layer was put at the interface by hand. The potentials have no explicit long-range electrostatics. PET-MAD's energies favour large dipoles more than r²SCAN's do, so it probably exaggerates differences between layers. The slab's free faces can set its gap. The melt's height is fixed by an assumed volume for each oxide, which the added thickness mostly repeats.", "note": "This is one small glass. Its step scatters from glass to glass by 0.6 to 1.2 V, depending on the layer, so only the mean of many is a prediction. A state's shares are of its weight inside VASP's PAW spheres, and another division would give other shares.", "zero_of_the_shifts": "The blank only adds HfO₂ to HfO₂, which should shift nothing, yet its vacuum step lies 0.26 ± 0.05 V from that of the stack with no layer, for an unknown cause. So the zero of these shifts is unsure by about that much, and those from the blank were mostly more negative than the measured ones.", "threshold_shift_of_all_cells_V": {"mean": -0.62, "standard_error": 0.065, "cells": 128, "mean_from_the_stack_with_no_layer": -0.355}, "r2SCAN": {"vacuum_step_hafnia_less_silica_eV": -1.663, "slab_gap_eV": 3.418, "highest_filled_state_shares": {"Si": 0.0, "O": 0.89, "Hf": 0.02, "Gd": 0.01, "Ac": 0.08}, "lowest_empty_state_shares": {"Si": 0.0, "O": 0.2, "Hf": 0.8, "Gd": 0.0, "Ac": 0.0}, "threshold_shift_V": 0.047, "largest_force_left_eV_per_angstrom": 0.42, "dopants": {"Ac": {"effective_coordination_number": 6.04, "oxygen_bond_angstrom": 2.558, "share_of_its_oxygens_on_Si": 0.33, "share_of_its_oxygens_on_Hf": 0.63}, "Gd": {"effective_coordination_number": 5.35, "oxygen_bond_angstrom": 2.294, "share_of_its_oxygens_on_Si": 0.0, "share_of_its_oxygens_on_Hf": 0.8}}, "Si_O_Si_bridges": 45, "oxygens_on_one_Si": 6, "O_O_bonds": 0}, "structure_from_the_learned_potentials": {"cell_angstrom": [10.5, 10.5, 30.0], "elements": "Si O Si O O O O O O Si O O O O Si Si O Si O Si O O O O Si O Si Si O O Si O O Si Si Si O O O Si O Si O O O Si Si Si Si O O O O O O O O O O O Si Si O O Si O O Si O O O O Hf O O O O O O O O O O O Hf Hf Hf O Hf O O O O O Hf Hf O O Hf O Hf O O O Hf O O O O Hf Hf O O Hf O O O O Hf Hf O O Hf Hf O O Hf O O Hf O O O Hf Hf O O O Hf O Hf O Hf O O Gd Ac O Ac O O Ac Ac O Ac O O Gd O Ac O O O O", "tags": "11101010110010101110000110000110000010011010110111100110111000100001110011112122211211121222111221212222121122212221211121121112211112211221222211111111111111111111", "positions_angstrom": [[5.457, 8.569, 12.114], [0.171, 0.918, 10.534], [2.733, 9.106, 11.938], [9.895, 1.526, 6.413], [7.875, 2.494, 16.684], [2.95, 8.216, 5.691], [6.718, 9.52, 12.547], [3.954, 6.67, 9.116], [9.113, 2.704, 11.598], [9.972, 1.401, 11.909], [7.539, 0.433, 5.644], [5.524, 9.154, 5.616], [5.301, 7.197, 12.909], [8.316, 4.594, 8.056], [8.087, 9.546, 11.72], [4.426, 3.384, 8.939], [1.883, 10.449, 12.378], [7.181, 4.865, 9.186], [3.335, 4.741, 11.65], [0.412, 2.685, 6.956], [1.203, 8.597, 7.602], [1.874, 0.763, 8.58], [1.94, 2.366, 6.54], [8.203, 4.384, 13.299], [8.904, 6.894, 10.508], [10.326, 4.081, 6.391], [7.068, 9.426, 6.086], [8.041, 10.284, 8.686], [0.317, 2.795, 8.585], [5.41, 8.425, 10.446], [2.081, 1.349, 13.238], [9.375, 7.399, 7.636], [2.1, 6.208, 7.185], [9.219, 7.242, 6.019], [4.06, 9.236, 6.346], [2.875, 1.327, 7.39], [0.52, 1.874, 13.071], [3.12, 4.274, 8.61], [8.546, 5.795, 5.694], [8.461, 4.193, 11.724], [9.183, 0.045, 12.446], [1.636, 7.568, 6.412], [7.577, 6.439, 9.621], [5.764, 4.244, 8.586], [7.278, 4.099, 10.617], [4.207, 3.373, 11.95], [8.265, 1.59, 6.522], [4.154, 8.267, 9.413], [1.745, 4.596, 11.178], [4.595, 2.845, 10.472], [7.784, 10.162, 10.254], [0.289, 7.352, 5.486], [3.415, 0.221, 6.347], [9.363, 5.485, 11.2], [2.871, 8.83, 10.315], [9.588, 9.929, 8.35], [8.519, 7.982, 11.68], [3.265, 2.262, 12.702], [2.098, 7.939, 12.844], [7.849, 1.303, 8.1], [10.303, 8.498, 8.4], [2.657, 5.803, 8.66], [1.584, 5.672, 9.93], [7.112, 9.356, 7.718], [8.732, 4.411, 6.513], [4.313, 8.902, 7.897], [8.168, 8.371, 5.485], [1.094, 1.854, 9.602], [4.198, 9.53, 12.481], [10.152, 7.762, 9.857], [4.19, 2.051, 8.036], [7.878, 3.098, 6.02], [6.053, 2.444, 20.318], [4.154, 2.85, 20.728], [0.641, 8.39, 20.564], [0.325, 2.603, 16.024], [0.77, 4.253, 24.514], [4.234, 6.248, 20.667], [4.272, 4.253, 24.514], [0.771, 9.502, 24.515], [9.523, 1.844, 22.505], [5.748, 0.887, 19.196], [7.947, 3.228, 20.297], [7.772, 9.501, 24.514], [9.447, 1.312, 16.858], [1.47, 7.098, 16.93], [7.253, 10.003, 19.308], [4.273, 9.501, 24.515], [2.39, 7.186, 20.344], [6.022, 9.819, 22.695], [6.02, 1.846, 22.505], [9.523, 9.818, 22.694], [7.814, 0.697, 20.905], [0.725, 3.234, 20.686], [9.558, 7.055, 20.369], [2.521, 8.351, 24.085], [4.268, 7.061, 24.452], [4.78, 5.127, 15.916], [9.523, 3.102, 24.087], [1.803, 5.374, 15.958], [4.272, 5.686, 22.984], [7.774, 4.252, 24.515], [7.774, 7.06, 24.455], [4.273, 1.812, 24.462], [0.937, 9.834, 19.061], [2.521, 4.57, 22.696], [2.594, 0.736, 18.928], [10.439, 7.227, 15.511], [9.523, 4.566, 22.692], [6.022, 3.101, 24.088], [9.523, 8.35, 24.086], [8.16, 8.187, 19.524], [0.772, 7.06, 24.459], [4.273, 0.439, 22.989], [2.516, 7.097, 22.501], [7.814, 6.013, 20.895], [0.773, 1.811, 24.46], [9.893, 3.006, 18.54], [0.724, 4.484, 19.131], [2.137, 1.852, 16.844], [2.524, 1.849, 22.507], [6.832, 9.547, 17.412], [9.479, 1.93, 20.346], [2.522, 3.103, 24.089], [0.76, 0.648, 20.763], [9.658, 5.764, 18.739], [2.395, 2.128, 20.34], [6.023, 4.569, 22.697], [6.023, 7.094, 22.503], [6.124, 7.02, 20.243], [6.124, 6.303, 18.406], [0.984, 0.235, 17.123], [0.821, 5.834, 20.804], [7.773, 0.436, 22.987], [0.771, 5.688, 22.985], [9.313, 0.403, 18.805], [9.208, 10.209, 15.736], [7.772, 1.81, 24.457], [0.773, 0.439, 22.988], [2.67, 8.245, 15.954], [7.774, 5.686, 22.985], [9.525, 7.094, 22.503], [6.022, 8.351, 24.085], [2.523, 9.822, 22.698], [2.204, 0.978, 14.79], [7.925, 4.273, 18.219], [6.515, 3.784, 15.034], [1.061, 4.844, 12.617], [10.306, 4.682, 14.726], [4.031, 1.56, 16.655], [2.647, 8.606, 18.947], [3.484, 6.132, 13.963], [8.379, 7.729, 16.866], [0.083, 8.27, 17.97], [0.671, 9.424, 14.656], [5.253, 3.843, 13.04], [1.663, 3.012, 10.639], [4.324, 4.942, 17.991], [2.294, 3.313, 18.45], [4.419, 9.932, 17.615], [8.17, 5.305, 16.197], [2.201, 5.995, 18.637], [5.639, 8.884, 19.909], [5.855, 3.64, 18.697]]}, "structure_after_r2SCAN": {"cell_angstrom": [10.5, 10.5, 30.0], "elements": "Si O Si O O O O O O Si O O O O Si Si O Si O Si O O O O Si O Si Si O O Si O O Si Si Si O O O Si O Si O O O Si Si Si Si O O O O O O O O O O O Si Si O O Si O O Si O O O O Hf O O O O O O O O O O O Hf Hf Hf O Hf O O O O O Hf Hf O O Hf O Hf O O O Hf O O O O Hf Hf O O Hf O O O O Hf Hf O O Hf Hf O O Hf O O Hf O O O Hf Hf O O O Hf O Hf O Hf O O Gd Ac O Ac O O Ac Ac O Ac O O Gd O Ac O O O O", "tags": "11101010110010101110000110000110000010011010110111100110111000100001110011112122211211121222111221212222121122212221211121121112211112211221222211111111111111111111", "positions_angstrom": [[5.443, 8.57, 12.11], [0.157, 0.852, 10.472], [2.719, 9.013, 11.824], [9.895, 1.526, 6.413], [7.973, 2.014, 16.503], [2.95, 8.216, 5.691], [6.677, 9.563, 12.543], [3.954, 6.67, 9.116], [9.207, 2.723, 11.419], [9.971, 1.388, 11.829], [7.539, 0.433, 5.644], [5.524, 9.154, 5.616], [5.374, 7.222, 12.944], [8.316, 4.594, 8.056], [8.039, 9.575, 11.707], [4.426, 3.384, 8.939], [1.802, 10.32, 12.218], [7.174, 4.868, 9.18], [3.315, 4.653, 11.591], [0.412, 2.685, 6.956], [1.203, 8.597, 7.602], [1.874, 0.763, 8.58], [1.94, 2.366, 6.54], [8.188, 4.169, 13.251], [8.876, 6.905, 10.511], [10.326, 4.081, 6.391], [7.068, 9.426, 6.086], [8.041, 10.284, 8.686], [0.317, 2.795, 8.585], [5.419, 8.407, 10.443], [2.06, 1.166, 13.132], [9.375, 7.399, 7.636], [2.1, 6.208, 7.185], [9.219, 7.242, 6.019], [4.06, 9.236, 6.346], [2.875, 1.327, 7.39], [0.535, 1.809, 13.001], [3.12, 4.274, 8.61], [8.546, 5.795, 5.694], [8.471, 4.158, 11.679], [9.115, 0.104, 12.395], [1.636, 7.568, 6.412], [7.559, 6.448, 9.604], [5.764, 4.244, 8.586], [7.268, 4.09, 10.598], [4.157, 3.267, 11.905], [8.265, 1.59, 6.522], [4.182, 8.256, 9.391], [1.721, 4.55, 11.133], [4.601, 2.775, 10.437], [7.734, 10.158, 10.233], [0.289, 7.352, 5.486], [3.415, 0.221, 6.347], [9.317, 5.51, 11.224], [2.871, 8.823, 10.209], [9.588, 9.929, 8.35], [8.483, 8.012, 11.669], [3.225, 2.13, 12.635], [2.144, 7.784, 12.67], [7.849, 1.303, 8.1], [10.303, 8.498, 8.4], [2.657, 5.803, 8.66], [1.564, 5.648, 9.902], [7.112, 9.356, 7.718], [8.732, 4.411, 6.513], [4.313, 8.902, 7.897], [8.168, 8.371, 5.485], [1.081, 1.824, 9.585], [4.15, 9.505, 12.412], [10.133, 7.768, 9.858], [4.19, 2.051, 8.036], [7.878, 3.098, 6.02], [6.08, 1.96, 20.046], [4.202, 2.387, 20.485], [0.8, 7.923, 20.404], [0.401, 2.143, 15.923], [0.87, 3.733, 24.213], [4.335, 5.753, 20.391], [4.372, 3.734, 24.213], [0.871, 8.982, 24.214], [9.623, 1.324, 22.204], [5.746, 0.367, 19.022], [7.983, 2.68, 20.11], [7.872, 8.981, 24.213], [9.51, 0.832, 16.682], [1.536, 6.706, 16.821], [7.232, 9.499, 19.096], [4.373, 8.982, 24.213], [2.484, 6.694, 20.079], [6.122, 9.299, 22.394], [6.12, 1.326, 22.204], [9.623, 9.299, 22.393], [7.911, 0.154, 20.647], [0.808, 2.736, 20.473], [9.688, 6.635, 20.016], [2.621, 7.832, 23.784], [4.368, 6.542, 24.151], [4.881, 4.774, 15.762], [9.623, 2.582, 23.786], [1.913, 5.006, 15.887], [4.372, 5.167, 22.683], [7.874, 3.733, 24.214], [7.874, 6.54, 24.154], [4.373, 1.292, 24.16], [0.963, 9.347, 18.857], [2.621, 4.051, 22.395], [2.638, 0.219, 18.695], [10.527, 6.863, 15.433], [9.623, 4.046, 22.391], [6.122, 2.582, 23.787], [9.623, 7.831, 23.785], [8.13, 7.708, 19.378], [0.872, 6.54, 24.158], [4.373, -0.08, 22.688], [2.616, 6.578, 22.2], [7.957, 5.502, 20.607], [0.873, 1.291, 24.159], [9.959, 2.5, 18.363], [0.788, 3.983, 18.921], [2.177, 1.352, 16.671], [2.624, 1.329, 22.205], [6.873, 9.106, 17.202], [9.537, 1.43, 20.094], [2.622, 2.584, 23.788], [0.833, 0.16, 20.515], [9.761, 5.254, 18.5], [2.46, 1.644, 20.074], [6.123, 4.05, 22.395], [6.123, 6.575, 22.202], [6.259, 6.537, 19.982], [6.27, 5.769, 18.196], [1.041, -0.322, 16.896], [0.904, 5.357, 20.555], [7.873, -0.083, 22.686], [0.871, 5.169, 22.684], [9.399, -0.105, 18.587], [9.236, 9.793, 15.504], [7.872, 1.29, 24.156], [0.873, -0.081, 22.687], [2.75, 7.782, 15.742], [7.874, 5.166, 22.684], [9.625, 6.575, 22.202], [6.122, 7.832, 23.784], [2.623, 9.303, 22.396], [2.216, 0.648, 14.632], [7.975, 3.803, 18.044], [6.511, 3.278, 14.903], [1.01, 4.755, 12.549], [10.358, 4.292, 14.663], [4.073, 1.155, 16.434], [2.619, 8.044, 18.559], [3.601, 5.919, 13.916], [8.379, 7.276, 16.594], [0.004, 7.693, 18.005], [0.745, 9.024, 14.45], [5.2, 3.747, 12.986], [1.678, 2.96, 10.602], [4.349, 4.461, 17.796], [2.35, 2.81, 18.256], [4.448, 9.437, 17.294], [8.226, 4.845, 16.032], [2.25, 5.486, 18.462], [5.615, 8.358, 19.612], [5.893, 3.094, 18.429]]}, "run_times": ["melt and quench of 2 cells with the learned potential PET-MAD, 64 runs (164 atoms): 2,941 to 5,178 s each on 4 vCPUs (AMD EPYC, Intel Xeon).", "r²SCAN relaxation in VASP, 128 runs (164 atoms): 1,108 to 4,688 s each on 16 vCPUs (AMD EPYC, Intel Xeon).", "HSE06 single point in VASP, 4 runs (164 atoms): 1,620 to 2,258 s each on 16 vCPUs (AMD EPYC, Intel Xeon)."]}